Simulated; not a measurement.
{"formula": "NiPtCrO6", "space_group": "P-31c", "property": "relaxed structure and formation energy", "method": {"name": "r²SCAN+U (U = 2.4 eV on Ni and 1 eV on Cr)", "program": "our DFT code", "known_error": "On oxides and halides with a U in our tests, it missed measured formation enthalpies by 0.03 eV per atom and volumes by 1% on average. Its competing phases and elements may have used any of our builds. Put on one zero, their energies agreed within 0.13 meV per atom in nine of ten, but about one magnetic run in fifty ended in another state."}, "notes": ["A learned potential took the relaxation's first steps, and DFT finished it. No distortion of lower symmetry was looked for, except any that an order of spins or orbitals brings, so the crystal may be unstable against one.", "The values with spin–orbit coupling rest on a further run, with no atom moved and the spins started along c. All the others leave it out. In our tests on six compounds, our DFT code and VASP differed by 0.01 eV per atom on average in the coupling's effect on the formation energy.", "The hull is built from a list of measured and predicted phases of these elements, in the same method. Most of those were relaxed by a learned potential and then loosely by DFT, which in a few left the potential's cell as it was.", "The energies of the metals with a U, and of O₂, F₂ and Cl₂, each have a shift that is fitted to measured formation enthalpies.", "The states at the Fermi level are averaged over about 0.1 eV.", "The formation energy is relative to Ni's fitted energy, fcc Pt, Cr's fitted energy and O₂'s fitted energy.", "Our list of phases has no other structure of this formula, so none was compared.", "The magnetic orders were compared without spin–orbit coupling, which is strong on Pt, and can change which is lowest.", "r²SCAN+U can choose the wrong magnetic order, or give one to a crystal that really has none."], "caution": "Some of these results are doubtful; see the notes after them.", "values": {"formation_energy_eV_per_atom": -1.111, "energy_above_hull_meV_per_atom": 173, "band_gap_eV": 0.0, "states_at_fermi_level_per_eV_per_atom": 0.33, "unenhanced_sommerfeld_coefficient_mJ_per_K2_per_mol_of_atoms": 0.79, "density_g_per_cm3": 7.34, "volume_Å3_per_atom": 10.1, "magnetic_order": "ferrimagnetic", "kind_of_order_is_decided_in_this_method": true, "net_moment_μB_per_formula_unit": 2.0, "formation_energy_with_spin_orbit_eV_per_atom": -1.123, "band_gap_with_spin_orbit_eV": 0.0, "states_at_fermi_level_with_spin_orbit_per_eV_per_atom": 0.36, "dimensions_of_bonding": 3, "is_polar": false, "nearest_neighbours_Å": {"Cr–O": 1.89, "Pt–O": 1.97, "Ni–O": 2.04}, "neighbours": {"Ni": "6 O at 2.04 Å [NiO₆ octahedron, angles 85 to 95°]", "Pt": "6 O at 1.97 Å [PtO₆ octahedron, angles 81 to 95°]", "Cr": "6 O at 1.89 Å [CrO₆ octahedron, angles 85 to 93°]", "O": "1 Cr at 1.89 Å, 1 Pt at 1.97 Å and 1 Ni at 2.04 Å"}, "shortest_distances_of_other_pairs_Å": {"Pt–Cr": 2.89, "Ni–Pt": 3.57, "Ni–Cr": 3.57}, "lowest_mixture_of_other_formulas": [{"formula": "NiCrO4", "space_group": "Cmcm", "share_of_atoms": 0.667, "formation_energy_eV_per_atom": -1.564, "structure_is_from": "the Materials Project"}, {"formula": "PtO2", "space_group": "Pnnm", "share_of_atoms": 0.333, "formation_energy_eV_per_atom": -0.724, "structure_is_from": "the Materials Project"}], "energy_above_that_mixture_meV_per_atom": 173}, "structure": {"cell": {"a": 4.997, "c": 8.407}, "sites": [["Ni", "2b", 0, 0, 0], ["Pt", "2c", "1/3", "2/3", 0.25], ["Cr", "2d", "2/3", "1/3", 0.25], ["O", "12i", 0.0115, 0.3535, 0.6272]], "relaxed_in": "r²SCAN+U (U = 2.4 eV on Ni and 1 eV on Cr)", "before_relaxation": {"source": "a calculated one from the Alexandria database", "space_group": "P-31c", "cell": {"a": 5.088, "c": 8.538}, "sites": [["Ni", "2b", 0, 0, 0], ["Pt", "2c", "1/3", "2/3", 0.25], ["Cr", "2d", "2/3", "1/3", 0.25], ["O", "12i", 0.0081, 0.3515, 0.6272]]}}, "notes_on_the_results": {"notes": ["Through its 6 O, Ni shares corners with 6 Pt and 6 Cr. Through its 6 O, Pt shares edges with 3 Cr, and corners with 6 Ni. Through its 6 O, Cr shares edges with 3 Pt, and corners with 6 Ni.", "Occupations of the d shells' natural orbitals, out of 1 for each spin, with U = 1 eV on Cr and 2.4 eV on Ni: Ni, majority 1.00 × 3, 0.99 × 2 and minority 0.97 × 2, 0.93, 0.17 × 2; Cr, majority 0.84 × 2, 0.70, 0.40 × 2 and minority 0.32 × 2, 0.15, 0.14 × 2.", "The electrons with a U may settle in several states, and this is the lowest that a search found in this cell.", "The crystal comes out as a metal with its U, which suits insulators: a U favours moments, and an order of charges or orbitals that would open a gap can be missed."]}, "run_times": {"relaxation_and_ground_state": ["The learned potential PET-OMat, first guess at the structure, which DFT may not use (18 atoms): 9 s on 4 vCPUs (AMD EPYC).", "Our DFT code, r²SCAN+U single point, 5 runs (18 atoms, spin-polarised): from 18 s (75 k-points) to 62 s (144 k-points, light settings) on 4 vCPUs (AMD EPYC), summing to 3.4 min.", "Our DFT code, r²SCAN+U single point (18 atoms, 144 k-points, spin-polarised, light settings): 29 s on 16 vCPUs (Intel Xeon).", "Our DFT code, r²SCAN+U search for the lowest filling of the orbitals, 2 runs (18 atoms, 18 k-points, spin-polarised, light settings): 8 to 29 s each on 4 vCPUs (AMD EPYC).", "Our DFT code, r²SCAN+U single point, 24 runs (18 atoms): from 6 s (48 k-points, spin-polarised, light settings) to 38 s (75 k-points, spin-polarised) on 4 vCPUs (AMD EPYC), summing to 6.4 min.", "Our DFT code, r²SCAN+U single point, 16 runs (spin-polarised): from 8 s (18 atoms, 144 k-points, light settings) to 39 s (36 atoms, 72 k-points, light settings) on 16 vCPUs, summing to 4.8 min.", "Our DFT code, r²SCAN+U relaxation, 2 runs (18 atoms, 320 k-points, spin-polarised, 6 steps): 18 to 19 s each on 16 vCPUs (AMD EPYC).", "Our DFT code, r²SCAN+U single point with band energies, 2 runs (18 atoms, 600 k-points, spin-polarised): 20 s (bands at 30 k-points) and 23 s (bands at 151 k-points) on 16 vCPUs (AMD EPYC).", "Our DFT code, r²SCAN+U single point with density of states (18 atoms, 144 k-points, 1,152-point k-mesh for the density of states, spin-polarised): 16 s on 16 vCPUs (AMD EPYC).", "Our DFT code, r²SCAN+U+SOC single point with density of states (18 atoms, 144 k-points, 1,152-point k-mesh for the density of states): 50 s on 16 vCPUs (AMD EPYC).", "Together these used 2.8 vCPU-hours."]}}